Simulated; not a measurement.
{"formula": "RbTl3In2Br6", "space_group": "C2/m", "property": "relaxed structure and formation energy", "method": {"name": "r²SCAN+rVV10", "program": "our DFT code"}, "notes": ["A learned potential took the relaxation's first steps, and DFT finished it. No distortion of lower symmetry was looked for, except any that an order of spins or orbitals brings, so the crystal may be unstable against one.", "The values with spin–orbit coupling rest on a further run, with no atom moved. All the others leave it out. In our tests on six compounds, our DFT code and VASP differed by 0.01 eV per atom on average in the coupling's effect on the formation energy.", "The hull is built from a list of measured and predicted phases of these elements, in the same method. Most of those were relaxed by a learned potential and then loosely by DFT, which in a few left the potential's cell as it was.", "Without spin–orbit coupling, which lowers free atoms of Tl, Pb, Bi and Po, the cohesive energy is too high.", "A label such as Tl1 counts that element's sites, in the structure's order.", "The formation energy is relative to bcc Rb, hcp Tl, fcc In and solid Br₂.", "Our list of phases has no other structure of this formula, so none was compared.", "Without spin–orbit coupling, the gap in r²SCAN+rVV10 of a halide of Tl or Pb is typically about 10% too narrow.", "With spin–orbit coupling a gap in r²SCAN+rVV10 is usually too narrow, so it needn't be nearer the real one than the gap without."], "structure": {"cell": {"a": 8.116, "b": 14.037, "c": 8.119, "beta": 109.44}, "sites": [["Rb", "2a", 0, 0, 0], ["Tl", "2d", 0, 0.5, 0.5], ["Tl", "4h", 0, 0.1641, 0.5], ["In", "4g", 0, 0.3324, 0], ["Br", "4i", 0.2591, 0, 0.7543], ["Br", "8j", 0.2455, 0.3304, 0.7473]], "relaxed_in": "r²SCAN+rVV10", "before_relaxation": {"source": "a calculated one from the Alexandria database", "space_group": "C2/m", "cell": {"a": 8.289, "b": 14.356, "c": 8.282, "beta": 109.49}, "sites": [["Rb", "2a", 0, 0, 0], ["Tl", "2d", 0, 0.5, 0.5], ["Tl", "4h", 0, 0.1651, 0.5], ["In", "4g", 0, 0.3329, 0], ["Br", "4i", 0.258, 0, 0.7519], ["Br", "8j", 0.246, 0.3298, 0.7488]]}}, "values": {"formation_energy_eV_per_atom": -1.011, "energy_above_hull_meV_per_atom": 50, "cohesive_energy_eV_per_atom": 2.85, "band_gap_eV": 2.2, "gap_is_direct": false, "least_direct_gap_eV": 2.21, "density_g_per_cm3": 5.36, "volume_Å3_per_atom": 36.34, "magnetic_order": "none", "formation_energy_with_spin_orbit_eV_per_atom": -0.965, "band_gap_with_spin_orbit_eV": 2.06, "least_direct_gap_with_spin_orbit_eV": 2.08, "dimensions_of_bonding": 3, "is_polar": false, "nearest_neighbours_Å": {"In–Br": 3.28, "Tl–Br": 3.28, "Rb–Br": 3.35}, "neighbours": {"Rb": "6 Br (2 at 3.35 and 4 at 3.37 Å) [RbBr₆ octahedron]", "Tl1": "6 Br (2 at 3.28 and 4 at 3.32 Å) [TlBr₆ octahedron]", "Tl2": "6 Br (2 at 3.28 and 4 at 3.33 Å) [TlBr₆ octahedron]", "In": "6 Br (2 at 3.28 and 4 at 3.30 Å) [InBr₆ octahedron]", "Br1": "2 In at 3.28 Å, 3 Tl (1 at 3.28 and 2 at 3.33 Å) and 1 Rb at 3.35 Å", "Br2": "3 Tl (1 at 3.28, 1 at 3.32 and 1 at 3.33 Å), 2 In at 3.30 Å and 1 Rb at 3.37 Å"}, "lowest_mixture_of_other_formulas": [{"formula": "TlBr", "space_group": "Pm-3m", "share_of_atoms": 0.5, "formation_energy_eV_per_atom": -0.954, "structure_is_from": "the Materials Project"}, {"formula": "RbInBr3", "space_group": "P-3", "share_of_atoms": 0.417, "formation_energy_eV_per_atom": -1.4, "structure_is_by_analogy": true}, {"formula": "In", "share_of_atoms": 0.083}], "energy_above_that_mixture_meV_per_atom": 50}, "notes_on_the_results": {"notes": ["Through its 6 Br, each Tl shares edges with 6 Tl and 4 In, and corners with 4 In. Through its 6 Br, In shares edges with 6 Tl and 3 In, and corners with 6 Tl. That count leaves out Rb.", "No moments survive from a start with parallel spins.", "The band gap is indirect, from Γ to the zone-boundary point k = (0, 1, 0). The least direct gap lies at the zone-boundary point k = (0, 1, 0). Here k is in the reciprocal axes of the conventional cell."], "on_the_method": {"known_error": "On compounds with a large volume per atom in our tests, it missed measured formation enthalpies by 0.06 eV per atom and volumes by 1.7% on average. Its competing phases and elements may have used any of our builds. Put on one zero, their energies agreed within 0.13 meV per atom in nine of ten, but about one magnetic run in fifty ended in another state."}}, "run_times": {"relaxation_and_ground_state": ["The learned potential PET-MAD, first guess at the structure, which DFT may not use (12 atoms): 14 s on 4 vCPUs (AMD EPYC).", "Our DFT code, r²SCAN+rVV10 single point, 2 runs (12 atoms): 10 s (16 k-points) and 23 s (3×3×3 k-mesh, spin-polarised) on 4 vCPUs (Intel Xeon).", "Our DFT code, r²SCAN+rVV10 relaxation, 2 runs (12 atoms): 8 s (3×3×3 k-mesh, 8 steps) and 11 s (96 k-points, 2 steps) on 16 vCPUs.", "Our DFT code, r²SCAN+rVV10 single point with band energies, 2 runs (12 atoms, 3×3×3 k-mesh): 12 s (bands at 47 k-points) and 13 s (bands at 75 k-points) on 16 vCPUs (Intel Xeon).", "Our DFT code, r²SCAN+rVV10+SOC single point with band energies, 2 runs (12 atoms, 16 k-points): 12 s (bands at 8 k-points) and 15 s (with a search for the band edges over many further k-points) on 16 vCPUs (Intel Xeon).", "Together these used 22 vCPU-minutes."]}}